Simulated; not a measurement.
{"formula": "Ca2Pt4Zn3Ga", "space_group": "P-4m2", "property": "electric field gradients and quadrupole couplings", "method": {"name": "r²SCAN", "program": "dft", "known_error": "These runs use's own PAW data, which differ from the ground state's."}, "notes": ["The gradients are for atoms at rest. Vzz is the tensor's principal value of largest size. A coupling is the size of eQVzz/h, for the isotope's tabulated quadrupole moment Q (Stone, IAEA, INDC(NDS)-0833, 2021). A site's number counts its element's sites in the structure's order.", "Spin–orbit coupling is left out, which can move the gradients at and beside Pt. In our tests it moved some heavy elements' by next to nothing, and Bi's in Bi₂Se₃ by over half."], "caution": "Some of these results are doubtful; see the notes after them.", "values": {"sites": {"Ca": {"Vzz_1e21_V_per_m2": 0.73, "asymmetry": 0.27, "isotope": "43Ca", "quadrupole_coupling_size_MHz": 0.724, "highest_NQR_line_MHz": 0.154}, "Pt1": {"Vzz_1e21_V_per_m2": 23.0, "asymmetry": 0.0, "Vzz_axis": "along c"}, "Pt2": {"Vzz_1e21_V_per_m2": 23.0, "asymmetry": 0.0, "Vzz_axis": "along c"}, "Pt3": {"Vzz_1e21_V_per_m2": -12.4, "asymmetry": 0.24, "Vzz_axis": "along c (towards a neighbouring Zn)"}, "Zn1": {"Vzz_1e21_V_per_m2": 0.94, "asymmetry": 0.0, "isotope": "67Zn", "quadrupole_coupling_size_MHz": 2.78, "highest_NQR_line_MHz": 0.833}, "Zn2": {"Vzz_1e21_V_per_m2": -5.02, "asymmetry": 0.0, "isotope": "67Zn", "quadrupole_coupling_size_MHz": 14.8, "highest_NQR_line_MHz": 4.44}, "Ga": {"Vzz_1e21_V_per_m2": -0.08, "asymmetry": 0.0, "isotope": "69Ga", "quadrupole_coupling_size_MHz": 0.312, "highest_NQR_line_MHz": 0.156}}}, "structure": {"cell": {"a": 4.179, "c": 10.578}, "sites": [["Ca", "2g", 0, 0.5, 0.2392], ["Pt", "1a", 0, 0, 0], ["Pt", "1b", 0.5, 0.5, 0], ["Pt", "2g", 0, 0.5, 0.6334], ["Zn", "1c", 0.5, 0.5, 0.5], ["Zn", "2g", 0, 0.5, 0.8666], ["Ga", "1d", 0, 0, 0.5]], "relaxed_in": "r²SCAN", "starting_structure": "a calculated one from the Alexandria database"}, "ground_state": {"method": "r²SCAN", "program": "dft", "energy_above_hull_meV_per_atom": 38, "magnetic_order": "none"}, "notes_on_the_results": {"notes": ["By Löwdin's projections in the DFT code, Pt1's d orbitals hold 9.27 electrons, and dxy + dx²−y² − (dxz + dyz)/2 − dz² is −0.06, with z along the axis of Vzz; Pt2's d orbitals hold 9.27 electrons, and dxy + dx²−y² − (dxz + dyz)/2 − dz² is −0.07, with z along the axis of Vzz; Pt3's d orbitals hold 9.24 electrons, and dxy + dx²−y² − (dxz + dyz)/2 − dz² is +0.01, with z along the axis of Vzz. These counts move charge from anions to cations, so they compare only between sites with like neighbours, and to about 0.03 electron. A positive imbalance makes Vzz more positive, but uneven p orbitals, which aren't counted, often outweigh it.", "The gradient at Pt1, Pt2 and Pt3 is what is left of large parts that cancel.", "At Ca, Zn1, Zn2 and Ga, a coarser mesh of k-points may change the gradient by up to a quarter, or by 0.04 × 10²¹ V/m² where it is small.", "We haven't compared a gradient at Pt1, Pt2 and Pt3 with measurement, so the known error doesn't cover it."]}, "run_times": {"this_property": ["r²SCAN single point with electric field gradients (10 atoms, 2,250 k-points): 3.1 min on 4 vCPUs (Intel Xeon).", "r²SCAN single point with electric field gradients on a coarser k-mesh as a check (10 atoms, 968 k-points): 87 s on 4 vCPUs (Intel Xeon).", "r²SCAN single point (10 atoms, 486 k-points): 40 s on 4 vCPUs (AMD EPYC).", "Together these used 21 vCPU-minutes."]}}